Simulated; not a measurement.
{"formula": "CaSnF6", "space_group": "Fm-3m", "property": "Seebeck coefficient against doping and temperature", "of": {"carriers": "electrons"}, "method": {"name": "Boltzmann equation at a constant relaxation time, on HSE06's bands with spin–orbit coupling, as our own script fitted them to its levels and r²SCAN's", "program": "The DFT code and BoltzTraP2 26.3.1"}, "notes": ["BoltzTraP2 interpolated the bands from 30 k-points that symmetry leaves distinct, and misses further points near the edges by about 1 meV.", "Each mass is that of one parabolic band with as many electrons and the same conductivity or Seebeck coefficient.", "While one sign of carrier conducts, the coefficient depends on how the relaxation time changes with energy, and not on its length. The second set of values has scattering in proportion to the density of states, which in doped crystals missed measurements by more, nearly always falling short, and sometimes had the wrong sign.", "The highest power factor is sought among the dopings of 10¹⁷ to 10²¹ per cm³ that give the coefficient the carriers' own sign, and leave the Fermi level within 0.5 eV of the gap.", "Doping only moves the Fermi level in the static crystal's bands, which is crude at 10²¹ per cm³. Phonon drag and polarons are left out, and whether the crystal can be so doped or so heated isn't calculated.", "The remaining notes are on the crystal's structure and ground state.", "The gap of a halide in r²SCAN is typically 25 to 35% too narrow, by our tests."], "caution": "Some of these results are doubtful; see the notes after them.", "values": {"net_doping_per_cm3": [1e+18, 1e+19, 1e+20, 1e+21], "seebeck_coefficient_microvolt_per_K": {"300 K": [-448, -254, -93, -22], "600 K": [-539, -342, -159, -44], "900 K": [-592, -395, -205, -64]}, "seebeck_coefficient_with_scattering_by_density_of_states_microvolt_per_K": {"300 K": [-398, -208, -62, -5], "600 K": [-488, -292, -116, -11], "900 K": [-539, -342, -155, -18]}, "conductivity_over_relaxation_time_1e18_per_ohm_m_s": {"300 K": [0.039, 0.39, 3.8, 29], "600 K": [0.038, 0.37, 3.6, 29], "900 K": [0.036, 0.36, 3.5, 28]}, "fermi_level_above_the_conduction_band_bottom_eV": {"300 K": [-0.07, 0.0, 0.1, 0.45], "600 K": [-0.19, -0.07, 0.08, 0.44], "900 K": [-0.34, -0.16, 0.04, 0.42]}, "conductivity_mass_in_electron_masses": {"300 K": [0.72, 0.72, 0.75, 0.96], "600 K": [0.75, 0.75, 0.77, 0.98], "900 K": [0.79, 0.79, 0.81, 1.0]}, "seebeck_mass_in_electron_masses": {"300 K": [0.7, 0.7, 0.71, 0.73], "600 K": [0.71, 0.71, 0.72, 0.73], "900 K": [0.72, 0.72, 0.72, 0.73]}, "highest_power_factor_over_relaxation_time_1e10_W_per_m_K2_s": {"300 K": 3.4, "600 K": 9.3, "900 K": 16}, "doping_at_that_power_factor_per_cm3": {"300 K": 5e+19, "600 K": 1e+20, "900 K": 2e+20}, "seebeck_coefficient_at_that_power_factor_microvolt_per_K": {"300 K": -131, "600 K": -136, "900 K": -144}, "gap_of_these_bands_eV": 8.08}, "structure": {"cell": {"a": 8.427}, "sites": [["Ca", "4a", 0, 0, 0], ["Sn", "4b", 0.5, 0.5, 0.5], ["F", "24e", 0.2664, 0, 0]], "relaxed_in": "r²SCAN", "starting_structure": "a calculated one from the Materials Project"}, "ground_state": {"method": "r²SCAN", "program": "dft", "energy_above_hull_meV_per_atom": 0, "magnetic_order": "none"}, "notes_on_the_results": {"notes": ["The bands are r²SCAN's, corrected by a fit to HSE06's own levels at 37 k-points. Near the edges the fit misses a point that is left out of it by about 2 meV, on average.", "The bands have a gap of 8.08 eV, against a gap of 6.66 eV in r²SCAN with spin–orbit coupling.", "Within 0.3 eV of their bottom, the conduction bands have minima at Γ (one valley)."], "on_the_method": {"known_error": "In our only tests with gaps over 1 eV in r²SCAN, on three oxides and TiCoSb, whose gaps reach 2.2 eV, it fell short of all 14 measured coefficients, typically by a third."}}, "run_times": {"this_property": ["r²SCAN+SOC single point with band energies, 2 runs (8 atoms, 4×4×4 k-mesh): 10 s (bands at 8 k-points) and 16 s (bands at 20 k-points) on 4 vCPUs (AMD EPYC).", "r²SCAN+SOC single point with band energies (8 atoms, 4×4×4 k-mesh, bands at 38 k-points): 9 s on 16 vCPUs (AMD EPYC).", "Gaussian-process model of a hybrid's correction to the bands, 3 runs: 1 to 2 s each on 4 vCPUs (Intel Xeon), summing to 5 s.", "HSE06+SOC single point with band energies, 2 runs (8 atoms, 4×4×4 k-mesh, light settings): 74 s (bands at 11 k-points) and 96 s (bands at 18 k-points) on 16 vCPUs (AMD EPYC).", "BoltzTraP2, band interpolation and Boltzmann transport (8 atoms, 14 bands, 30 irreducible k-points): 12 s on 4 vCPUs (Intel Xeon).", "BoltzTraP2, band interpolation and search for valleys (8 atoms, 14 bands, 30 irreducible k-points): 2 s on 4 vCPUs (Intel Xeon).", "Together these used 51 vCPU-minutes."]}}